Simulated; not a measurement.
{"formula": "C30H34O8", "space_group": "C2", "property": "spin–orbit splittings at the band edges", "method": {"name": "r²SCAN with spin–orbit coupling", "program": "dft", "known_error": "In our tests on 11 semiconductors with no atom heavier than tellurium, r²SCAN's split-off energies were typically 5% under the measured ones (in Carrier and Wei, arXiv:cond-mat/0403409), while its gaps are usually too narrow, and its spin splittings have had only one test against measurement (Sakano et al., arXiv:1205.3005)."}, "notes": ["The bands, and so the gap, were made self-consistent with spin–orbit coupling, with no atom moved.", "Coordinates of k are in the reciprocal axes of the conventional cell.", "The remaining notes are on the crystal's structure and ground state.", "In a crystal of molecules, the gap in r²SCAN+rVV10 was typically 35 to 45% narrower than by G₀W₀ in our tests."], "structure": {"cell": {"a": 15.14, "b": 5.949, "c": 14.558, "beta": 112.75}, "sites": [["C", "4c", 0.0317, 0, 0.0552], ["C", "4c", 0.0336, 0.474, 0.787], ["C", "4c", 0.0442, 0.8776, 0.747], ["C", "4c", 0.0616, 0.6386, 0.7226], ["C", "4c", 0.0689, 0.5207, 0.2238], ["C", "4c", 0.0796, 0.7652, 0.2004], ["C", "4c", 0.1168, 0.2603, 0.4809], ["C", "4c", 0.1315, 0.0829, 0.5475], ["C", "4c", 0.138, 0.0349, 0.079], ["C", "4c", 0.1678, 0.4593, 0.5123], ["C", "4c", 0.1845, 0.8312, 0.217], ["C", "4c", 0.1876, 0.8255, 0.0605], ["C", "4c", 0.1961, 0.1051, 0.6454], ["C", "4c", 0.2325, 0.482, 0.6103], ["C", "4c", 0.2461, 0.3058, 0.6773], ["H", "4c", 0.0084, 0.1401, 0.0898], ["H", "4c", 0.0194, 0.6048, 0.6436], ["H", "4c", 0.0403, 0.301, 0.7661], ["H", "4c", 0.0534, 0.9968, 0.6947], ["H", "4c", 0.0667, 0.2411, 0.4044], ["H", "4c", 0.0822, 0.4934, 0.8651], ["H", "4c", 0.0914, 0.4147, 0.1758], ["H", "4c", 0.0949, 0.9231, 0.8221], ["H", "4c", 0.0929, 0.9262, 0.5229], ["H", "4c", 0.118, 0.488, 0.3004], ["H", "4c", 0.137, 0.6198, 0.7345], ["H", "4c", 0.1404, 0.726, -0.0021], ["H", "4c", 0.1512, 0.1886, 0.0453], ["H", "4c", 0.1584, 0.5977, 0.4609], ["H", "4c", 0.2083, -0.0326, 0.6977], ["H", "4c", 0.2273, 0.1362, 0.3652], ["H", "4c", 0.2532, 0.8706, 0.0501], ["O", "4c", 0.02, 0.7922, 0.0975], ["O", "4c", 0.052, 0.9131, 0.2598], ["O", "4c", 0.1844, 0.0563, 0.1851], ["O", "4c", 0.2129, 0.6997, 0.1512]], "relaxed_in": "r²SCAN+rVV10", "starting_structure": "a measured one from the Crystallography Open Database"}, "values": {"r²SCAN_gap_without_the_coupling_eV": 4.57, "r²SCAN_gap_with_the_coupling_eV": 4.58, "valence_top_at": "near k = (1, 0, −0.17)", "conduction_bottom_at": "near k = (0.02, 0.49, −0.46)", "valence_spin_splitting_meV": 0, "valence_spin_splitting_coefficient_α_eV_Å": "under 0.05", "conduction_spin_splitting_meV": 0}, "ground_state": {"method": "r²SCAN+rVV10", "program": "dft", "energy_above_hull_meV_per_atom": 206, "magnetic_order": "none"}, "notes_on_the_results": {"notes": ["Without the coupling, neither edge is a threefold level that lies clear of the other bands, so no split-off energy is given.", "Spins at the valence edge: the band's two branches lie within 1 meV of each other. Near the zone-boundary point k = (1, 0, 0) they have no splitting that is linear in k, or one with a coefficient under 0.05 eV Å.", "Spins at the conduction edge: the band's two branches lie within 1 meV of each other. The edge is a valley away from the k-points at which time reversal makes them meet, so it has no linear coefficient.", "The remaining notes are on the crystal's structure and ground state.", "Its volume ends 6% smaller than in the measured structure from which it began. The calculation leaves out thermal and zero-point expansion."]}, "run_times": {"this_property": ["r²SCAN single point, 2 runs (72 atoms): 9 s (25 k-points) and 26 s (100 k-points) on 16 vCPUs (AMD EPYC).", "r²SCAN single point with band energies, 3 runs (72 atoms, 25 k-points): from 40 s (bands at 15 k-points) to 58 s (bands at 42 k-points) on 16 vCPUs (Intel Xeon), summing to 2.4 min.", "r²SCAN+SOC single point with band energies (72 atoms, 25 k-points, with a search for the band edges over many further k-points): 1.9 min on 16 vCPUs (AMD EPYC).", "Together these used 79 vCPU-minutes."]}}